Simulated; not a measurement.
{"formula": "LiBiNiF6", "space_group": "P4_2nm", "property": "relaxed structure and formation energy", "method": {"name": "r²SCAN+U (U = 2.4 eV on Ni)", "program": "dft", "known_error": "On oxides and halides with a U in our tests, it missed measured formation enthalpies by 0.03 eV per atom and volumes by 1% on average. Its competing phases and elements may have used any of our builds. Put on one zero, their energies agreed within 0.13 meV per atom in nine of ten, but about one magnetic run in fifty ended in another state."}, "notes": ["A learned potential took the relaxation's first steps, and DFT finished it. No distortion of lower symmetry was looked for, except any that an order of spins or orbitals brings, so the crystal may be unstable against one.", "The values with spin–orbit coupling rest on a further run, with no atom moved and the spins started along c. All the others leave it out. In our tests on four compounds of Pb, formation energies lay 0.12 eV per atom below measured enthalpies on average without the coupling, and 0.03 below with it.", "The hull is built from a list of measured and predicted phases of these elements, in the same method. Most of those were relaxed by a learned potential and then loosely by DFT, which in a few left the potential's cell as it was.", "The energies of the metals with a U, and of O₂, F₂ and Cl₂, each have a shift that is fitted to measured formation enthalpies.", "In our tests on fluorides of Cr and Co, the method favoured the metal's higher valence by about 0.2 eV per metal atom, which bears on the energy above the hull.", "A label such as F1 counts that element's sites, in the structure's order.", "The formation energy is relative to bcc Li, rhombohedral Bi, Ni's fitted energy and F₂'s fitted energy.", "Our list of phases has no other structure of this formula, so none was compared.", "Its gap is called direct or indirect in the zone of the magnetic cell, which is twice as large as the crystal's primitive cell and folds its bands.", "In our tests on five chlorides and bromides, the gap in r²SCAN with a U was up to 1.5 eV too narrow. We have tested no fluoride, whose gap may be several eV too narrow.", "With spin–orbit coupling a gap in r²SCAN+U is usually too narrow, so it needn't be nearer the real one than the gap without.", "r²SCAN+U can choose the wrong magnetic order, or give one to a crystal that really has none."], "caution": "Some of these results are doubtful; see the notes after them.", "structure": {"cell": {"a": 4.931, "c": 9.722}, "sites": [["Li", "2a", 0, 0, 0], ["Bi", "2a", 0, 0, 0.3349], ["Ni", "2a", 0, 0, 0.6697], ["F", "4c", 0.1773, 0.1773, 0.8332], ["F", "4c", 0.2025, 0.2025, 0.5199], ["F", "4c", 0.2117, 0.2117, 0.1589]], "relaxed_in": "r²SCAN+U (U = 2.4 eV on Ni)", "before_relaxation": {"source": "a calculated one from the Alexandria database", "space_group": "P4_2nm", "cell": {"a": 4.993, "c": 9.849}, "sites": [["Li", "2a", 0, 0, 0], ["Bi", "2a", 0, 0, 0.3348], ["Ni", "2a", 0, 0, 0.6697], ["F", "4c", 0.1782, 0.1782, 0.8323], ["F", "4c", 0.2003, 0.2003, 0.5185], ["F", "4c", 0.2116, 0.2116, 0.1602]]}}, "values": {"formation_energy_eV_per_atom": -2.576, "energy_above_hull_meV_per_atom": 69, "band_gap_eV": 4.71, "gap_is_direct": false, "least_direct_gap_eV": 4.76, "density_g_per_cm3": 5.46, "volume_Å3_per_atom": 13.13, "magnetic_order": "antiferromagnetic", "kind_of_order_is_decided_in_this_method": false, "net_moment_μB_per_formula_unit": 0.0, "formation_energy_with_spin_orbit_eV_per_atom": -2.51, "band_gap_with_spin_orbit_eV": 4.17, "dimensions_of_bonding": 3, "is_polar": true, "nearest_neighbours_Å": {"Ni–F": 2.01, "Li–F": 2.04, "Bi–F": 2.25}, "neighbours": {"Li": "6 F (2 at 2.04, 2 at 2.08 and 2 at 2.14 Å) [LiF₆ octahedron, angles 75 to 99°]", "Bi": "6 F (2 at 2.25, 2 at 2.26 and 2 at 2.29 Å) [BiF₆ octahedron, angles 76 to 101°]", "Ni": "6 F (4 at 2.01 and 2 at 2.03 Å) [NiF₆ octahedron, angles 76 to 98°]", "F1": "1 Ni at 2.01 Å, 1 Li at 2.04 Å and 1 Bi at 2.25 Å", "F2": "1 Ni at 2.03 Å, 1 Li at 2.08 Å and 1 Bi at 2.29 Å", "F3": "1 Ni at 2.01 Å, 1 Li at 2.14 Å and 1 Bi at 2.26 Å"}, "shortest_distances_of_other_pairs_Å": {"Li–Ni": 3.21, "Bi–Ni": 3.25, "Li–Bi": 3.26}, "lowest_mixture_of_other_formulas": [{"formula": "LiBiF4", "space_group": "I4_1/a", "share_of_atoms": 0.667, "formation_energy_eV_per_atom": -2.814, "structure_is_from": "the Materials Project"}, {"formula": "NiF2", "space_group": "P4_2/mnm", "share_of_atoms": 0.333, "formation_energy_eV_per_atom": -2.309, "structure_is_from": "the Materials Project"}], "energy_above_that_mixture_meV_per_atom": 69}, "notes_on_the_results": {"notes": ["The lowest orders that were compared lie within 1 meV per magnetic atom of each other, so in this method the crystal would order only below about 10 K, if at all, unless other pairs of spins couple more strongly.", "Through its 6 F, Li shares edges with 1 Bi and 1 Ni, and corners with 4 Bi and 4 Ni. Through its 6 F, Bi shares edges with 1 Li and 1 Ni, and corners with 4 Li and 4 Ni. Through its 6 F, Ni shares edges with 1 Li and 1 Bi, and corners with 4 Li and 4 Bi.", "The magnetic order is undecided, since the lowest states are too close to rank with confidence.", "Occupations of the d shells' natural orbitals, out of 1 for each spin, with U = 2.4 eV on Ni: Ni, majority 1.00 × 5 and minority 1.00 × 3, 0.10 × 2.", "Its band edges weren't searched for again with spin–orbit coupling, so its gap with that may be too wide."]}, "run_times": {"relaxation_and_ground_state": ["The learned potential PET-OMat, first guess at the structure, which DFT may not use (18 atoms): 10 s on 4 vCPUs (AMD EPYC).", "r²SCAN+U single point, 10 runs: from 10 s (18 atoms, 32 k-points, light settings) to 42 s (36 atoms, 16 k-points, spin-polarised, light settings) on 4 vCPUs (Intel Xeon), summing to 4.0 min.", "r²SCAN+U single point, 4 runs (spin-polarised): from 8 s (36 atoms, 16 k-points, light settings) to 61 s (36 atoms, 96 k-points) on 16 vCPUs, summing to 2.0 min.", "r²SCAN+U relaxation (18 atoms, 75 k-points, spin-polarised, 5 steps): 22 s on 16 vCPUs (Intel Xeon).", "r²SCAN+U single point with band energies, 3 runs (36 atoms, spin-polarised): from 29 s (12 k-points, bands at 17 k-points) to 2.2 min (96 k-points, bands at 76 k-points) on 16 vCPUs (Intel Xeon), summing to 4.7 min.", "r²SCAN+U+SOC single point with band energies (36 atoms, 12 k-points, bands at 17 k-points): 1.9 min on 16 vCPUs (Intel Xeon).", "Together these used 2.7 vCPU-hours."]}}